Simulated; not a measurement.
{"formula": "KLiNpSe3", "space_group": "P2_1/m", "property": "band gap", "method": {"name": "HSE06, without phonons or spin–orbit coupling", "program": "dft", "known_error": "We have no test on such magnets, and in our tests on four magnetic dioxides of actinides HSE06 missed the measured gap by 0.3 eV on average."}, "notes": ["HSE06's band edges were sought on its k-mesh, at points where the ground state's bands lie at or near their edges, and where its own levels pointed to a narrower gap. So a place that symmetry doesn't fix is usually taken from those bands, and is only rough.", "Spin–orbit coupling, which is left out, splits a partly filled f shell, and may change this gap markedly.", "Coordinates of k are in the reciprocal axes of the conventional cell.", "The remaining notes are on the crystal's structure and ground state.", "A partly filled 5f shell has several states in r²SCAN, and a calculation can end in one that is up to 0.1 eV per atom above the lowest, with another gap and another ranking of the magnetic orders.", "The ground state's moments on neptunium are the spins alone, without the orbital moments that spin–orbit coupling brings. The real moments on neptunium, and their order, may be quite different, or they may vanish.", "r²SCAN puts the filled 5f levels of neptunium too high and the empty ones too low, so the real gap may be much wider than r²SCAN's.", "r²SCAN+rVV10 can choose the wrong magnetic order, or give one to a crystal that really has none."], "caution": "Some of these results are doubtful; see the notes after them.", "values": {"band_gap_eV": 2.17, "gap_type": "indirect", "valence_top_at": "near k = (0.33, 0.2, 0.17)", "conduction_bottom_at": "zone-boundary point k = (0.5, 0.5, −0.5)", "least_direct_gap_eV": 2.27, "least_direct_gap_at": "zone-boundary point k = (0.5, 0.5, 0)", "band_gap_with_spin_orbit_eV": null}, "structure": {"cell": {"a": 8.877, "b": 4.228, "c": 9.296, "beta": 105.19}, "sites": [["K", "2e", 0.2033, 0.25, 0.2518], ["Li", "2e", 0.0794, 0.25, 0.591], ["Np", "2e", 0.6797, 0.25, 0.157], ["Se", "2e", 0.1181, 0.25, 0.8703], ["Se", "2e", 0.5406, 0.25, 0.8406], ["Se", "2e", 0.7886, 0.25, 0.4617]], "relaxed_in": "r²SCAN+rVV10", "starting_structure": "a calculated one from the Alexandria database"}, "ground_state": {"method": "r²SCAN+rVV10", "program": "dft", "energy_above_hull_meV_per_atom": 25, "band_gap_eV": 1.09, "band_gap_with_spin_orbit_eV": 0.89, "magnetic_order": "antiferromagnetic"}, "notes_on_the_results": {"notes": ["HSE06's state is the lower of two that were found with the d or f orbitals filled differently, by 16 meV per atom.", "HSE06 with spin–orbit coupling isn't set up here for magnets. The change that the coupling makes in r²SCAN+rVV10 would leave a gap of 1.98 eV, but what it does to this partly filled shell there needn't hold in HSE06.", "The remaining notes are on the crystal's structure and ground state.", "The crystal lies 25 meV per atom above another structure of this formula, one from OQMD in space group Cmcm."]}, "run_times": {"this_property": ["HSE06 single point with band energies, with its SCF unconverged (12 atoms, 30 k-points, bands at 9 k-points, spin-polarised): 61 s on 16 vCPUs (AMD EPYC).", "HSE06 single point with band energies, 2 runs (12 atoms, 30 k-points, bands at 9 k-points, spin-polarised): 6.0 to 6.2 min each on 16 vCPUs (AMD EPYC).", "PBEsol+U single point, 2 runs (12 atoms, 12 k-points, spin-polarised): 13 to 75 s each on 4 vCPUs (AMD EPYC).", "PBEsol+U search for the lowest filling of the orbitals (12 atoms, 12 k-points, spin-polarised, light settings): 60 s on 4 vCPUs (AMD EPYC).", "Together these used 3.7 vCPU-hours."]}}